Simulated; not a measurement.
{"property": "adsorption energy", "adsorbate": "ClF3", "adsorbate_name": "chlorine trifluoride", "adsorbate_formula": "ClF3", "surface": "bare Pd(111)", "series": ["Adsorption of fluorinating gases on bare Pd(111), changing the gas", "Adsorption of the compounds MF3 on bare Pd(111), changing the central atom M", "Adsorption of ClF3 on the close-packed faces of bare metals, changing the metal"], "definition": "The energy of the slab with one adsorbate, less those of the relaxed clean slab and the free adsorbate, so that a negative one means binding. It has no zero-point, thermal or spin–orbit term.", "method": "Plane-wave PAW DFT, with a dipole correction and Gaussian smearing of 0.2 eV, extrapolated to none. r²SCAN+rVV10 relaxed the slabs at a cutoff of 570 eV with a shifted 2×2 mesh, and their energies are single points with a shifted 3×3 mesh. rev-vdW-DF2 and vdW-DF2 each relaxed the lowest structure and its references again, with no search of its own (so a looser form may be lower in it) and with the slab scaled to its own lattice, at 510 eV (570 for vdW-DF2). The free adsorbate is in a box, at Γ with 0.01 eV of smearing. The DFT code's cutoffs are the middle of a smooth edge, and its single points have its search for lower electronic states. The slab's runs have no spin, though r²SCAN+rVV10 would lower the clean one's free energy at this smearing by 0.43 eV by making it magnetic, which is probably an artefact.", "slab": "The slab was cut from the bulk crystal, with 4 atomic layers. The lowest 2 are held at the bulk's places. Its cell has 64 Pd, and one adsorbate on one side, which is 0.95 per nm².", "search": "The learned potential PET-MAD with D3 and another learned potential proposed poses from 208 starts and 48 further moves. DFT took a few steps in 15 trials, and went on to relax 7. The search was for the whole molecule, and didn't look for its reactions, whose products may lie much lower. Starts were put in contact, so a barrier may lie between the gas and a structure here.", "known_errors": "Against 21 measured energies of atoms, CH₃, CO and NO on late transition metals, most at a higher coverage than ours, r²SCAN+rVV10 failed our check. It missed them by 0.55 eV on average (23% of their mean), always binding too strongly, and changes between like cases by 0.14 eV (38%). The other methods' errors in the energies were 20% in rev-vdW-DF2, 8% in vdW-DF2 and 8% in RPBE. For CO and NO alone r²SCAN+rVV10's error was 51%, and it put CO on another site on 4 of 5 metals where it is measured on top. None of those adsorbates had Cl or F. Against the RPA on its own structures, on Cu, Ru, Mo and TiN, r²SCAN+rVV10 bound molecules more strongly by 0.42 eV on average (44%, in 38 cases), and atoms and radicals by 0.45 eV (12%, in 17). rev-vdW-DF2 did so by 21% and 13%. In 70 random cases, two searches that were at least as thorough as this one differed by over 0.05 eV in five (by up to 1.2 eV, or about 50%), and in a sixth only one of them found a minimum with the molecule whole. So a lower structure is missed in a few per cent or more. In 25 cases, 1.3 to 2 times the area moved the energy by 0.02 eV on average (1%), and 0.19 at most. On ten metallic faces two more held layers moved CO's and O's energies by 0.06 eV on average (2%), and by 0.13 at most.", "outcome": "No start stayed whole when DFT relaxed it, even one that began with no bond to the surface, so there is no value for the whole adsorbate. The rest is for the lowest product of those starts or of the same at other sites, which needn't be the lowest that there is.", "energy_of_that_product_eV": {"r²SCAN+rVV10": -6.92, "rev-vdW-DF2": -5.79, "vdW-DF2": -6.17}, "agreement": "The 3 functionals agree on the sign. They span 1.13 eV, or 16% of r²SCAN+rVV10's value.", "in_r²SCAN+rVV10": {"geometry": {"about": "A bond here is a distance within 0.4 Å of the sum of two covalent radii, or 0.3 Å with H.", "binding": "It is split into Cl (bonded to the surface's Pd) and 3 × F (bonded to the surface's Pd). Within the adsorbate 3 Cl–F bonds opened.", "bonds_to_the_surface": {"adsorbate Cl (which had bonds to 3 F) to surface Pd": {"ang": [2.4, 2.42, 2.43], "bond_index_ICOBI": [0.26, 0.25, 0.24]}, "adsorbate F (which had bonds to 1 Cl) to surface Pd": {"ang": [2.13, 2.14, 2.16, 2.18, 2.19, 2.2, 2.27, 2.34], "bond_index_ICOBI": [0.19, 0.18, 0.17, 0.16, 0.16, 0.15, 0.12, 0.1]}}, "height_of_its_lowest_F_over_the_outermost_Pd_ang": 1.48, "largest_move_in_the_slab_but_for_H_ang": {"Pd": 0.09}, "shortest_distance_to_its_periodic_images_ang": 3.19}, "rVV10's_term_within_the_whole_eV": -0.44, "bader_charges_e": {"net_on_the_adsorbate's_atoms": -2.24, "at_its_closest_bonds_before_and_after": {"adsorbate Cl (which had bonds to 3 F)": [1.31, -0.37], "adsorbate F (which had bonds to 1 Cl)": [-0.37, -0.62], "surface Pd": [-0.03, 0.11]}}, "dipole_of_the_free_adsorbate_debye": 0.57, "work_function_clean_and_covered_eV": [5.33, 6.04], "d_band_centre_of_the_clean_site_from_the_fermi_level_eV": {"Pd": -1.82}, "other_relaxed_structures": [{"binding": "It is split into Cl (bonded to the surface's Pd) and 3 × F (bonded to the surface's Pd). Within the adsorbate 3 Cl–F bonds opened.", "energy_from_the_same_zero_eV": -6.79}], "structure": {"about": "In Å, from the slab's nearest atom, with z along the outward normal.", "cell_ang": [[11.004, 0.0, 0.0], [-5.502, 9.529, 0.0], [0.0, 0.0, 28.0]], "adsorbate": ["Cl 4.10 -0.80 1.80", "F 1.39 3.94 1.50", "F -1.10 -0.98 1.53", "F 8.24 1.75 1.47"], "nearest_atoms_of_the_slab": ["Pd 0.00 0.00 0.00", "Pd -1.39 -2.45 0.01", "Pd 9.63 2.42 -0.04", "Pd 1.35 2.35 0.01", "Pd 6.79 2.44 -0.01", "Pd 2.76 4.79 0.00", "Pd -0.07 4.80 -0.01", "Pd 8.18 -0.04 -0.04", "Pd 2.69 0.02 0.03", "Pd 4.07 -2.44 0.02", "Pd 5.51 0.03 0.00", "Pd 1.34 -2.41 -0.03", "Pd 8.18 4.76 -0.02", "Pd 4.08 2.40 -0.02", "Pd 1.34 7.12 -0.04"]}}, "as_the_other_functionals_relaxed_it": {"rev-vdW-DF2": {"lattice_longer_by_percent": 0.6, "bond_from_its_Cl_to_Pd_ang": 2.42}, "vdW-DF2": {"lattice_longer_by_percent": 5.1, "bond_from_its_Cl_to_Pd_ang": 2.51}}, "orbital_levels_from_the_vacuum_eV": {"about": "An empty level within 1.2 eV of the vacuum is left out.", "r²SCAN+rVV10": {"free_adsorbate": {"highest_filled": -8.42, "lowest_empty": -4.98}}}, "runs_below": "They are those on the slab with its adsorbate, and any that ran out of memory. The references' had like inputs, and are left out with their warnings. The first steps were stopped after six on purpose, which the DFT code can call a failure.", "run_times": ["relaxations with a learned potential, and not DFT (68 atoms): 7 s on one shared H100.", "search for poses with the learned potential PET-MAD-S 1.6.0 and D3 (68 atoms): 918 s on 16 vCPUs (AMD EPYC).", "r²SCAN+rVV10 first steps from several poses in the DFT code, 5 runs (68 atoms): 313 to 1,462 s each on 8 vCPUs (AMD EPYC, Intel Xeon).", "r²SCAN+rVV10 relaxation, 5 runs (68 atoms): 374 to 2,098 s each on 8 vCPUs (AMD EPYC, Intel Xeon).", "r²SCAN+rVV10 single point, 2 runs (68 atoms): 296 to 577 s each on 8 vCPUs (AMD EPYC).", "rev-vdW-DF2 relaxation (68 atoms): 132 s on 8 vCPUs (AMD EPYC).", "rev-vdW-DF2 single point (68 atoms): 135 s on 8 vCPUs (Intel Xeon).", "vdW-DF2 relaxation (68 atoms): 130 s on 8 vCPUs (AMD EPYC).", "vdW-DF2 single point (68 atoms): 74 s on 16 vCPUs (AMD EPYC)."]}